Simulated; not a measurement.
{"formula": "Co3InSnS2", "space_group": "R-3m", "property": "point defect", "of": {"defect": "As on S's site"}, "method": {"name": "r²SCAN supercell at one k-point, searched from several starting structures in PBEsol, corrected for its size, and set against HSE06's band edges", "program": "VASP 6.6.1, with our DFT code for the band edges and the permittivity, and pydefect 0.10.1 for the correction", "known_error": "Twenty-four acceptors' levels were 0.26 eV from measured ones on average, and mostly too deep; formation energies were 0.5 eV off for Schottky and Frenkel pairs, nearly all in halides, and a like calculation of neutral oxygen vacancies was 0.8 eV off."}, "notes": ["Charges from +1 to −1 were calculated, in a supercell of 56 atoms whose images lie 10.5 Å apart. There, at one mean-value k-point, away from Γ, VASP relaxed eight defect structures with PBEsol, and then, with r²SCAN, the best at each charge that the defect held. A relaxation stops, often at its first step in the second functional, once it is predicted to gain under 4 meV more in the first or 8 meV in the second, and that gain is counted. One that runs out of steps may have up to 50 meV left. The size correction (after Kumagai and Oba) uses a static permittivity of 51 to 52 by axis.", "This method can miss carriers that trap themselves on low-spin Co in its oxides, so it may miss one on Co here, and a shallow level may in truth be deep.", "Only the nearest neighbours are listed, so longer bonds may be left out. HSE06 may make the gap of a non-magnetic compound of Co far too wide, as it does pyrite's by over 1 eV, so levels may lie nearer one edge or both than is given. The edges' error also passes into the formation energies of charged states, and of those with a shallow or localised carrier.", "The remaining notes are on the crystal's structure and ground state.", "r²SCAN puts the magnetic metals Cr, Fe and Co too low in energy beside many of their compounds, so this crystal's energy above the hull may be too high."], "caution": "Some of these results are doubtful; see the notes after them.", "structure": {"cell": {"a": 5.252, "c": 13.528}, "sites": [["Co", "9d", 0.5, 0, 0.5], ["In", "3a", 0, 0, 0], ["Sn", "3b", 0, 0, 0.5], ["S", "6c", 0, 0, 0.279]], "relaxed_in": "r²SCAN", "starting_structure": "a calculated one from the Materials Project"}, "values": {"host_band_gap_eV": 0.72, "stable_charges": [0, -1], "transition_levels": [{"charges": "0/-1", "above_valence_band_eV": 0.01, "below_conduction_band_eV": 0.71, "kind": "shallow acceptor"}], "formation_energy_with_fermi_level_at_valence_band_top_eV": {"0": 0.89, "-1": 0.89}, "formation_energy_with_fermi_level_in_mid_gap_eV": 0.53, "growth_for_these_energies": {"favours_the_defect": "most", "chemical_potentials_from_elements_at_0_K_eV": {"As": -0.42, "S": -1.02}, "in_equilibrium_with": ["the phases into which the crystal would decompose, in its place", "elemental Co", "solid CoS from our own calculations", "solid CoAsS from the Materials Project"]}}, "ground_state": {"method": "r²SCAN", "program": "our DFT code", "energy_above_hull_meV_per_atom": 34, "magnetic_order": "none"}, "notes_on_the_results": {"notes": ["Aligned by the mean electrostatic potential, HSE06's valence-band top lies 0.36 eV below r²SCAN's, and its conduction-band bottom 0.12 eV above r²SCAN's, whose gap is 0.24 eV with the supercell's settings. These values leave out spin–orbit coupling, which hardly changes the ground state's gap. Unless it is said below, a deep level stays put while those edges move, so its depth changes by that edge's shift.", "The level (0/−1) is shallow: no deeper state of its hole was found by a search that began in PBEsol, and a hydrogen-like model with a calculated band mass of 0.96 free-electron masses binds it by under 0.01 eV.", "At a charge of −1, it has 3 Co at 2.26 Å, where S had 3 Co at 2.15 Å.", "These energies put the crystal 34 meV per atom above its competing phases of other formulas, so it is taken as level with them, which narrows the chemical potentials' range or fixes them.", "The remaining notes are on the crystal's structure and ground state.", "In r²SCAN, a gap as narrow as this crystal's is often half the real one, or less."]}, "run_times": {"this_property": ["Our DFT code, r²SCAN single point (7 atoms, 108 k-points): 7 s on 4 vCPUs (AMD EPYC).", "Our DFT code, HSE06 single point with band energies, 2 runs (7 atoms, 5×5×5 k-mesh): 35 s (bands at 3 k-points) and 49 s (bands at 5 k-points) on 16 vCPUs (AMD EPYC).", "Our DFT code, HSE06 single point (7 atoms, 5×5×5 k-mesh): 21 s on 16 vCPUs (AMD EPYC).", "Our DFT code, r²SCAN single point with band energies (7 atoms, 6×6×6 k-mesh, bands at 4 k-points): 7 s on 4 vCPUs (AMD EPYC).", "Our DFT code, r²SCAN DFPT Γ-point phonons, permittivity and Born charges with their ground state (7 atoms, 7×7×7 k-mesh, further k-points of its own for the field's response): 45 s on 16 vCPUs (AMD EPYC).", "pydefect, finite-size charge corrections, 7 runs: 2 to 3 s each on 4 vCPUs (Intel Xeon), summing to 15 s.", "Its runs, timed or not, include those on the perfect crystal, and any on an element, but not those behind its hull of competing phases."]}}